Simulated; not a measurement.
{"formula": "Fe4Rh2Pd3", "space_group": "P-3m1", "property": "Bader charges", "method": {"name": "r²SCAN, with Bader's analysis of the density", "program": "our DFT code", "known_error": "In our tests on over 100 crystals, our DFT code's and VASP's mean charges of an element differed by 0.01 e in the median, and by about 0.3 e at most, in perchlorates, where our DFT code's match a calculation with all the electrons."}, "notes": ["Sites are numbered by element in the order of the structure's list, and are given only where an element's atoms differ by 0.05 e or more.", "A Bader charge is not an oxidation state: in a salt it's usually smaller, and in an alloy it also counts how the atoms share the space.", "Our own script averages the atoms' charges, and gives any maximum of the density on a bond between two like atoms of a non-metal or metalloid to those atoms.", "Electrons between the atoms, as in an electride, count as an atom's unless the density has a maximum there.", "The remaining notes are on the crystal's structure and ground state.", "r²SCAN puts the magnetic metals Cr, Fe and Co too low in energy beside many of their compounds, so one that has been made can seem unstable, most of all where that element is among its competing phases.", "r²SCAN can give a metal moments that are too large, or that the real one lacks, and can choose the wrong order."], "caution": "The crystal's structure or ground state is in some doubt; see the notes after the results.", "values": {"mean_charges_e": {"Fe": 0.69, "Rh": -0.57, "Pd": -0.53}, "charges_of_unlike_sites_e": {"Fe1": 0.65, "Fe2": 0.72, "Pd1": -0.61, "Pd2": -0.49}, "mean_basin_volumes_Å3": {"Fe": 10.6, "Rh": 16.9, "Pd": 16.2}}, "structure": {"cell": {"a": 4.276, "c": 7.871}, "sites": [["Fe", "2c", 0, 0, 0.3439], ["Fe", "2d", "1/3", "2/3", 0.1068], ["Rh", "2d", "1/3", "2/3", 0.7868], ["Pd", "1a", 0, 0, 0], ["Pd", "2d", "1/3", "2/3", 0.4232]], "relaxed_in": "r²SCAN", "starting_structure": "a calculated one from the Alexandria database"}, "ground_state": {"method": "r²SCAN", "program": "our DFT code", "energy_above_hull_meV_per_atom": 77, "magnetic_order": "ferromagnetic"}, "notes_on_the_results": {"notes": ["The remaining notes are on the crystal's structure and ground state.", "The crystal's relaxation began in space group C2/m with 9 atoms in the primitive cell, and ended within 0.03 Å of the higher symmetry of space group P-3m1.", "The ground state leaves out spin–orbit coupling, which is strong on Rh, and can change or remove the moments, and with them the order and any gap."]}, "run_times": {"this_property": ["Our DFT code, r²SCAN single point with Bader charges (9 atoms, 784 k-points, spin-polarised): 40 s on 16 vCPUs (AMD EPYC)."]}}